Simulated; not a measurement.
{"material": "Au₃Cu on SiGe(001)", "family": "metallic compounds on silicon and germanium", "design": {"semiconductor": "SiGe", "face": "(001)", "contact": "Au3Cu"}, "name": "Au₃Cu on SiGe(001)", "semiconductor": "SiGe", "semiconductor_face": "(001)", "contact": "Au3Cu", "contact_structure": "relaxed from COD 1510492", "contact_space_group": "Pm-3m", "spin": "none, so any magnetic order is left out", "terminating_element": null, "segregated_element": null, "method": "Periodic cells of alternating semiconductor and contact, each with two interfaces and its own orientation of the contact, which takes the strain. The learned potential PET-MAD chose each cell's endings and arrangement. Our DFT code then relaxed all but the semiconductor's middle in r²SCAN (PAW, 480 eV). A barrier joins r²SCAN's Fermi level to the bulk's HSE06 band edges through the electrostatic potential in that middle, with spin–orbit coupling in the valence edge. It and the interface energy are means of the cell's two interfaces. The interface energy is against the bulk semiconductor and the strained contact, whose strain energy is the learned potential's, at the chemical potentials given, which are in the middle of any range that is left free, and against the pure element for any added atoms. That with no reservoir has each cell at the potentials that favour it least, of those that the two crystals allow. A relaxation has settled once its forces are under 0.12 eV/Å and the next step promises under 0.03 eV, or once they are under 0.35 eV/Å and two steps have gained under 0.03 eV.", "check_against_measurements": {"summary": "This method failed its comparison with measurements on such contacts. Against published barriers of 12 compound contacts on Si and Ge, half of them sputtered nitrides and most with one reading, it was 0.30 eV off (root mean square). The difference between two contacts was 0.36 eV off, which is worse than the 0.26 eV of predicting none, and had the right sign in only 7 of 18 pairs that differ by 0.2 eV or more. Three of the nitrides, including the worst miss, had an amorphous layer at the interface, which the calculation lacks, but it fails without them too. SiGe and interface energies are unchecked. So these values are this method's, and aren't known to be a real contact's.", "properties": {}}, "notes": ["every interface is clean and at 0 K; the search lets the outer 3 to 4 Å of each crystal mix, which for a reactive metal can take up most or all of the contact, as that may be only 11 Å thick", "the search is short and can miss the lowest arrangement, and the barriers have no image lowering or band bending", "the k-mesh is shifted to leave out the zone's centre, so states at a band's very edge aren't sampled; a negative barrier means that the Fermi level lies in the band, and its size is rough", "VASP supplied the band edges' small steps from the k-mesh to the true extrema, and the spin–orbit shift", "SiGe is an ordered crystal, which stands for the alloy with equal parts"], "caution": "Some of these results are doubtful; see the notes after them.", "electron_barrier_eV": 0.78, "hole_barrier_eV": 0.25, "hse06_band_gap_eV": 1.03, "interface_energy_J_per_m2": 0.43, "interface_energy_with_no_reservoir_J_per_m2": 0.44, "values_are": "means over the cells", "cells_without_a_result": 0, "barrier_standard_error_eV": 0.08, "barrier_standard_error_is": "from the 0.14 eV by which such a contact's cells usually scatter", "chemical_potentials_against_the_elements_eV": {"Si": 0.01, "Ge": 0.01, "Au": -0.01, "Cu": -0.06}, "cells": [{"contact_face": "(100)", "contact_strains_percent": [-2.2, -2.2], "area_angstrom2": 61.5, "formula": "Au40Cu12Ge36Si36", "electron_barrier_eV": 0.68, "hole_barrier_eV": 0.35, "interface_energy_J_per_m2": 0.27, "rough_electron_barriers_at_the_semiconductors_upper_and_lower_faces_from_the_field_in_its_middle_eV": [0.57, 0.79], "k_mesh": [4, 4, 1], "largest_force_eV_per_angstrom": 0.021, "relaxation_settled": true, "thickest_mixed_layer_angstrom": 0.0, "contact_atoms": 52, "contact_atoms_over_3.6_angstrom_from_the_semiconductors": 36, "structure_from_the_learned_potential": {"lattice_angstrom": [[7.841, 0.0, 0.0], [0.0, 7.841, 0.0], [1.974, -3.934, 39.246]], "species": ["Au", "Au", "Au", "Au", "Au", "Au", "Au", "Au", "Au", "Au", "Au", "Au", "Ge", "Ge", "Ge", "Ge", "Si", "Si", "Si", "Si", "Ge", "Ge", "Ge", "Ge", "Si", "Si", "Si", "Si", "Ge", "Ge", "Ge", "Ge", "Si", "Si", "Si", "Si", "Ge", "Ge", "Ge", "Ge", "Si", "Si", "Si", "Si", "Ge", "Ge", "Ge", "Ge", "Si", "Si", "Si", "Si", "Ge", "Ge", "Ge", "Ge", "Si", "Si", "Si", "Si", "Ge", "Ge", "Ge", "Ge", "Si", "Si", "Si", "Si", "Ge", "Ge", "Ge", "Ge", "Si", "Si", "Si", "Si", "Ge", "Ge", "Ge", "Ge", "Si", "Si", "Si", "Si", "Au", "Au", "Au", "Au", "Cu", "Cu", "Cu", "Cu", "Au", "Au", "Au", "Au", "Au", "Au", "Au", "Au", "Cu", "Au", "Cu", "Au", "Cu", "Au", "Cu", "Au", "Au", "Au", "Au", "Au", "Au", "Au", "Au", "Au", "Cu", "Au", "Cu", "Au", "Cu", "Au", "Cu", "Au"], "cartesian_positions_angstrom": [[7.839, 1.964, -16.851], [3.918, 1.978, -16.851], [7.839, 5.898, -16.851], [3.918, 5.885, -16.851], [5.884, 3.931, -16.725], [1.951, 3.931, -16.725], [5.872, 7.851, -16.725], [1.964, 7.851, -16.725], [5.882, 5.891, -14.721], [1.962, 5.891, -14.721], [5.882, 1.971, -14.721], [1.962, 1.971, -14.721], [5.883, 7.851, -13.208], [5.884, 3.931, -13.208], [1.963, 3.931, -13.208], [1.963, 7.851, -13.208], [3.923, 7.851, -11.821], [7.843, 7.851, -11.821], [3.923, 3.93, -11.821], [7.843, 3.93, -11.821], [3.922, 1.969, -10.423], [3.922, 5.89, -10.423], [7.842, 1.969, -10.423], [7.842, 5.89, -10.423], [1.961, 1.966, -9.03], [1.961, 5.887, -9.03], [5.881, 5.887, -9.03], [5.881, 1.966, -9.03], [1.961, 7.846, -7.636], [5.881, 7.846, -7.636], [1.961, 3.926, -7.635], [5.882, 3.925, -7.635], [3.921, 3.922, -6.244], [3.92, 0.001, -6.244], [0.0, 3.922, -6.244], [0.0, 0.001, -6.244], [3.921, 5.881, -4.852], [3.921, 1.96, -4.852], [0.0, 5.881, -4.852], [0.0, 1.96, -4.852], [5.881, 1.96, -3.465], [5.881, 5.881, -3.465], [1.96, 1.96, -3.465], [1.96, 5.881, -3.465], [5.881, 3.921, -2.079], [5.881, 0.0, -2.079], [1.96, 3.921, -2.079], [1.96, 0.0, -2.079], [0.0, 0.0, -0.693], [0.0, 3.921, -0.693], [3.921, 0.0, -0.693], [3.921, 3.921, -0.693], [0.0, 1.96, 0.693], [0.0, 5.881, 0.693], [3.921, 1.96, 0.693], [3.921, 5.881, 0.693], [1.96, 5.881, 2.079], [1.96, 1.96, 2.079], [5.881, 5.881, 2.079], [5.881, 1.96, 2.079], [1.96, 0.0, 3.465], [1.96, 3.921, 3.465], [5.881, 0.0, 3.465], [5.881, 3.921, 3.465], [3.921, 3.921, 4.852], [3.921, 0.0, 4.852], [7.841, 3.921, 4.852], [7.841, 0.0, 4.852], [3.92, 5.879, 6.245], [3.92, 1.959, 6.245], [7.841, 5.88, 6.245], [7.841, 1.959, 6.245], [1.959, 1.956, 7.641], [5.88, 5.877, 7.641], [5.88, 1.957, 7.641], [1.959, 5.878, 7.641], [1.963, 3.915, 9.024], [5.883, 7.836, 9.024], [1.963, 7.836, 9.025], [5.883, 3.915, 9.025], [3.921, 3.918, 10.459], [3.922, 7.838, 10.459], [7.842, 7.838, 10.459], [0.001, 3.918, 10.459], [3.925, 1.958, 11.889], [0.004, 1.958, 11.889], [3.925, 5.878, 11.889], [0.004, 5.878, 11.889], [1.964, 7.839, 12.11], [5.884, 3.919, 12.111], [5.885, -0.002, 12.114], [1.964, 3.918, 12.114], [0.007, 7.838, 14.079], [3.928, 7.838, 14.079], [0.008, 3.917, 14.079], [3.928, 3.917, 14.079], [1.968, 1.957, 14.134], [1.968, 5.878, 14.133], [5.888, 5.877, 14.134], [5.888, 1.957, 14.134], [1.968, -0.002, 16.187], [3.928, 1.957, 16.198], [1.968, 3.919, 16.187], [3.928, 5.878, 16.198], [5.889, -0.002, 16.187], [0.008, 1.957, 16.198], [5.889, 3.919, 16.187], [0.008, 5.878, 16.198], [1.97, 1.957, 18.281], [3.929, -0.004, 18.279], [1.97, 5.877, 18.281], [3.93, 3.917, 18.279], [5.89, 1.957, 18.281], [0.009, -0.004, 18.279], [5.89, 5.878, 18.281], [0.008, 3.917, 18.279], [1.97, 0.0, 20.358], [3.931, 1.959, 20.366], [1.97, 3.921, 20.355], [3.931, 5.879, 20.366], [5.891, 0.0, 20.355], [0.01, 1.958, 20.366], [5.891, 3.921, 20.358], [0.01, 5.879, 20.366]]}, "structure_relaxed_in_r2scan": {"lattice_angstrom": [[7.841, 0.0, 0.0], [0.0, 7.841, 0.0], [1.97, -3.93, 39.234]], "species": ["Au", "Au", "Au", "Au", "Au", "Au", "Au", "Au", "Au", "Au", "Au", "Au", "Ge", "Ge", "Ge", "Ge", "Si", "Si", "Si", "Si", "Ge", "Ge", "Ge", "Ge", "Si", "Si", "Si", "Si", "Ge", "Ge", "Ge", "Ge", "Si", "Si", "Si", "Si", "Ge", "Ge", "Ge", "Ge", "Si", "Si", "Si", "Si", "Ge", "Ge", "Ge", "Ge", "Si", "Si", "Si", "Si", "Ge", "Ge", "Ge", "Ge", "Si", "Si", "Si", "Si", "Ge", "Ge", "Ge", "Ge", "Si", "Si", "Si", "Si", "Ge", "Ge", "Ge", "Ge", "Si", "Si", "Si", "Si", "Ge", "Ge", "Ge", "Ge", "Si", "Si", "Si", "Si", "Au", "Au", "Au", "Au", "Cu", "Cu", "Cu", "Cu", "Au", "Au", "Au", "Au", "Au", "Au", "Au", "Au", "Cu", "Au", "Cu", "Au", "Cu", "Au", "Cu", "Au", "Au", "Au", "Au", "Au", "Au", "Au", "Au", "Au", "Cu", "Au", "Cu", "Au", "Cu", "Au", "Cu", "Au"], "cartesian_positions_angstrom": [[7.84, 1.966, -16.829], [3.92, 1.97, -16.829], [7.84, 5.891, -16.829], [3.92, 5.887, -16.829], [5.882, 3.929, -16.737], [1.957, 3.929, -16.737], [5.878, 7.849, -16.737], [1.961, 7.849, -16.737], [5.88, 5.888, -14.727], [1.96, 5.888, -14.727], [5.88, 1.968, -14.727], [1.96, 1.968, -14.727], [5.881, 7.848, -13.198], [5.881, 3.928, -13.198], [1.96, 3.928, -13.198], [1.96, 7.848, -13.198], [3.92, 7.847, -11.82], [7.841, 7.847, -11.82], [3.92, 3.926, -11.82], [7.841, 3.926, -11.82], [3.921, 1.966, -10.426], [3.921, 5.886, -10.426], [7.841, 1.966, -10.426], [7.841, 5.886, -10.426], [1.96, 1.964, -9.034], [1.96, 5.885, -9.034], [5.881, 5.885, -9.034], [5.881, 1.964, -9.034], [1.96, 7.844, -7.64], [5.881, 7.844, -7.64], [1.961, 3.924, -7.64], [5.881, 3.924, -7.64], [3.921, 3.921, -6.247], [3.921, 0.001, -6.247], [0.0, 3.921, -6.247], [0.0, 0.001, -6.247], [3.921, 5.881, -4.852], [3.921, 1.96, -4.852], [0.0, 5.881, -4.852], [0.0, 1.96, -4.852], [5.881, 1.96, -3.465], [5.881, 5.881, -3.465], [1.96, 1.96, -3.465], [1.96, 5.881, -3.465], [5.881, 3.921, -2.079], [5.881, 0.0, -2.079], [1.96, 3.921, -2.079], [1.96, 0.0, -2.079], [0.0, 0.0, -0.693], [0.0, 3.921, -0.693], [3.921, 0.0, -0.693], [3.921, 3.921, -0.693], [0.0, 1.96, 0.693], [0.0, 5.881, 0.693], [3.921, 1.96, 0.693], [3.921, 5.881, 0.693], [1.96, 5.881, 2.079], [1.96, 1.96, 2.079], [5.881, 5.881, 2.079], [5.881, 1.96, 2.079], [1.96, 0.0, 3.465], [1.96, 3.921, 3.465], [5.881, 0.0, 3.465], [5.881, 3.921, 3.465], [3.921, 3.921, 4.852], [3.921, 0.0, 4.852], [7.841, 3.921, 4.852], [7.841, 0.0, 4.852], [3.921, 5.88, 6.246], [3.921, 1.96, 6.246], [7.842, 5.88, 6.246], [7.842, 1.96, 6.246], [1.961, 1.959, 7.636], [5.882, 5.88, 7.636], [5.882, 1.959, 7.636], [1.961, 5.88, 7.636], [1.962, 3.919, 9.024], [5.883, 7.84, 9.024], [1.962, 7.84, 9.023], [5.883, 3.919, 9.023], [3.923, 3.919, 10.446], [3.923, 7.84, 10.446], [7.844, 7.84, 10.446], [0.002, 3.919, 10.446], [3.925, 1.958, 11.883], [0.004, 1.958, 11.883], [3.925, 5.879, 11.883], [0.004, 5.879, 11.883], [1.964, 7.839, 12.128], [5.885, 3.919, 12.128], [5.885, -0.002, 12.128], [1.964, 3.918, 12.128], [0.006, 7.839, 14.086], [3.926, 7.839, 14.086], [0.006, 3.918, 14.086], [3.926, 3.918, 14.086], [1.966, 1.958, 14.12], [1.966, 5.879, 14.119], [5.886, 5.878, 14.12], [5.886, 1.958, 14.12], [1.967, -0.002, 16.193], [3.927, 1.958, 16.193], [1.967, 3.919, 16.193], [3.927, 5.878, 16.193], [5.888, -0.002, 16.193], [0.006, 1.958, 16.193], [5.888, 3.919, 16.193], [0.006, 5.878, 16.193], [1.968, 1.958, 18.269], [3.928, -0.003, 18.278], [1.968, 5.878, 18.269], [3.929, 3.918, 18.278], [5.888, 1.957, 18.269], [0.008, -0.003, 18.278], [5.888, 5.879, 18.269], [0.007, 3.918, 18.278], [1.969, -0.001, 20.373], [3.929, 1.959, 20.363], [1.969, 3.919, 20.371], [3.929, 5.879, 20.363], [5.89, -0.001, 20.371], [0.008, 1.959, 20.363], [5.89, 3.92, 20.373], [0.008, 5.879, 20.363]]}}, {"contact_face": "(110)", "contact_strains_percent": [3.7, -2.2], "area_angstrom2": 92.2, "formula": "Au52Cu16Ge54Si54", "electron_barrier_eV": 0.86, "hole_barrier_eV": 0.17, "interface_energy_J_per_m2": 0.42, "k_mesh": [4, 2, 1], "largest_force_eV_per_angstrom": 0.055, "relaxation_settled": true, "thickest_mixed_layer_angstrom": 0.0, "contact_atoms": 68, "contact_atoms_over_3.6_angstrom_from_the_semiconductors": 40, "structure_from_the_learned_potential": {"lattice_angstrom": [[7.841, 0.0, 0.0], [0.0, 11.762, 0.0], [-3.919, 3.722, 37.771]], "species": ["Au", "Au", "Au", "Au", "Au", "Au", "Au", "Au", "Cu", "Cu", "Cu", "Cu", "Au", "Au", "Au", "Au", "Au", "Au", "Au", "Au", "Au", "Au", "Si", "Si", "Si", "Si", "Si", "Si", "Ge", "Ge", "Ge", "Ge", "Ge", "Ge", "Si", "Si", "Si", "Si", "Si", "Si", "Ge", "Ge", "Ge", "Ge", "Ge", "Ge", "Si", "Si", "Si", "Si", "Si", "Si", "Ge", "Ge", "Ge", "Ge", "Ge", "Ge", "Si", "Si", "Si", "Si", "Si", "Si", "Ge", "Ge", "Ge", "Ge", "Ge", "Ge", "Si", "Si", "Si", "Si", "Si", "Si", "Ge", "Ge", "Ge", "Ge", "Ge", "Ge", "Si", "Si", "Si", "Si", "Si", "Si", "Ge", "Ge", "Ge", "Ge", "Ge", "Ge", "Si", "Si", "Si", "Si", "Si", "Si", "Ge", "Ge", "Ge", "Ge", "Ge", "Ge", "Si", "Si", "Si", "Si", "Si", "Si", "Ge", "Ge", "Ge", "Ge", "Ge", "Ge", "Si", "Si", "Si", "Si", "Si", "Si", "Ge", "Ge", "Ge", "Ge", "Ge", "Ge", "Au", "Au", "Au", "Au", "Au", "Au", "Au", "Au", "Cu", "Cu", "Au", "Au", "Cu", "Cu", "Au", "Au", "Au", "Au", "Au", "Au", "Au", "Au", "Cu", "Cu", "Cu", "Cu", "Au", "Au", "Au", "Au", "Au", "Au", "Au", "Au", "Au", "Au", "Au", "Au", "Cu", "Cu", "Cu", "Cu", "Au", "Au", "Au", "Au"], "cartesian_positions_angstrom": [[5.879, 8.961, -15.989], [1.959, 8.96, -15.988], [5.881, 3.025, -15.952], [1.958, 0.096, -15.957], [5.877, 0.096, -15.957], [1.955, 3.025, -15.951], [5.88, 5.992, -15.896], [1.957, 5.992, -15.895], [3.919, 7.377, -14.645], [7.837, 7.379, -14.644], [3.916, 1.584, -14.562], [7.837, 1.576, -14.562], [3.919, 4.63, -14.508], [7.839, 4.633, -14.5], [7.839, 10.304, -14.479], [3.918, 10.304, -14.478], [1.958, 8.325, -13.211], [5.878, 8.331, -13.211], [5.878, 0.161, -13.159], [1.958, 0.162, -13.159], [5.877, 3.241, -13.128], [1.958, 3.244, -13.128], [7.838, 7.891, -11.9], [3.919, 7.891, -11.899], [7.838, 3.847, -11.862], [3.918, 3.845, -11.86], [7.839, 0.041, -11.771], [3.918, 0.04, -11.77], [3.922, 5.882, -10.53], [7.841, 5.882, -10.529], [7.843, 9.806, -10.412], [3.922, 9.805, -10.411], [7.842, 1.968, -10.337], [3.922, 1.966, -10.336], [1.961, 5.884, -9.103], [5.88, 5.884, -9.102], [5.882, 9.813, -9.025], [1.962, 9.813, -9.025], [5.882, 1.964, -8.971], [1.961, 1.964, -8.971], [1.96, 7.833, -7.664], [5.882, 7.833, -7.663], [1.96, 3.95, -7.641], [5.882, 3.95, -7.641], [1.96, 11.755, -7.608], [5.882, 11.755, -7.608], [3.92, -0.002, -6.228], [3.92, 3.935, -6.247], [3.92, 7.834, -6.259], [-0.0, -0.002, -6.227], [-0.0, 3.935, -6.246], [-0.0, 7.834, -6.258], [3.921, 1.96, -4.852], [3.921, 5.881, -4.852], [3.921, 9.802, -4.852], [0.0, 1.96, -4.852], [0.0, 5.881, -4.852], [0.0, 9.802, -4.852], [5.881, 9.802, -3.465], [5.881, 1.96, -3.465], [5.881, 5.881, -3.465], [1.96, 9.802, -3.465], [1.96, 1.96, -3.465], [1.96, 5.881, -3.465], [5.881, 0.0, -2.079], [5.881, 3.921, -2.079], [5.881, 7.841, -2.079], [1.96, 0.0, -2.079], [1.96, 3.921, -2.079], [1.96, 7.841, -2.079], [0.0, 7.841, -0.693], [0.0, 0.0, -0.693], [0.0, 3.921, -0.693], [3.921, 7.841, -0.693], [3.921, 0.0, -0.693], [3.921, 3.921, -0.693], [0.0, 9.802, 0.693], [0.0, 1.96, 0.693], [0.0, 5.881, 0.693], [3.921, 9.802, 0.693], [3.921, 1.96, 0.693], [3.921, 5.881, 0.693], [1.96, 5.881, 2.079], [1.96, 9.802, 2.079], [1.96, 1.96, 2.079], [5.881, 5.881, 2.079], [5.881, 9.802, 2.079], [5.881, 1.96, 2.079], [1.96, 7.841, 3.465], [1.96, 0.0, 3.465], [1.96, 3.921, 3.465], [5.881, 7.841, 3.465], [5.881, 0.0, 3.465], [5.881, 3.921, 3.465], [3.921, 3.921, 4.852], [3.921, 7.841, 4.852], [3.921, 0.0, 4.852], [7.841, 3.921, 4.852], [7.841, 7.841, 4.852], [7.841, 0.0, 4.852], [3.921, 5.868, 6.244], [3.92, 9.806, 6.23], [3.921, 1.965, 6.256], [7.841, 5.868, 6.244], [7.841, 9.806, 6.23], [7.842, 1.965, 6.256], [5.88, 9.813, 7.612], [1.959, 9.813, 7.612], [1.959, 5.851, 7.639], [5.881, 5.85, 7.64], [1.96, 1.965, 7.66], [5.881, 1.966, 7.661], [5.879, 7.839, 8.963], [1.959, 7.839, 8.963], [5.881, 11.753, 9.03], [1.961, -0.009, 9.031], [1.962, 3.912, 9.091], [5.882, 3.912, 9.092], [-0.002, 7.832, 10.334], [3.918, 7.832, 10.336], [3.921, -0.002, 10.428], [-0.001, -0.001, 10.428], [0.002, 3.909, 10.515], [3.921, 3.909, 10.516], [3.919, 9.753, 11.748], [7.839, 9.754, 11.747], [0.002, 5.946, 11.802], [3.921, 5.946, 11.804], [3.919, 1.918, 11.889], [-0.001, 1.918, 11.889], [5.884, 6.455, 13.278], [1.961, 6.46, 13.279], [1.959, 9.623, 13.302], [5.879, 9.621, 13.303], [1.96, 1.47, 13.381], [5.881, 1.486, 13.383], [-0.001, 11.233, 14.651], [3.919, 11.234, 14.652], [7.838, 8.209, 14.708], [3.917, 8.213, 14.709], [3.921, 5.196, 14.772], [0.001, 5.196, 14.776], [0.004, 2.393, 14.841], [3.918, 2.391, 14.842], [5.881, 3.772, 16.065], [1.962, 3.775, 16.069], [5.878, 6.793, 16.1], [1.959, 6.793, 16.102], [1.958, 9.693, 16.104], [5.879, 9.694, 16.104], [5.881, 0.826, 16.148], [1.959, 0.826, 16.15], [-0.003, 5.28, 17.526], [-0.002, 11.154, 17.545], [3.919, 5.279, 17.525], [3.919, 11.154, 17.545], [-0.002, 8.231, 17.567], [-0.001, 2.351, 17.564], [3.919, 8.232, 17.567], [3.92, 2.35, 17.564], [1.958, 3.816, 18.968], [1.958, 6.759, 18.962], [1.959, 9.697, 18.965], [1.959, 0.867, 18.968], [5.879, 3.817, 18.967], [5.879, 6.758, 18.962], [5.88, 9.697, 18.966], [5.88, 0.867, 18.968], [-0.002, 2.356, 20.395], [-0.002, 8.238, 20.434], [3.919, 2.356, 20.395], [3.919, 8.238, 20.435], [-0.002, 5.291, 20.367], [-0.0, 11.15, 20.39], [3.919, 5.29, 20.366], [3.921, 11.151, 20.389]]}, "structure_relaxed_in_r2scan": {"lattice_angstrom": [[7.841, 0.0, 0.0], [0.0, 11.762, 0.0], [-3.917, 3.762, 37.81]], "species": ["Au", "Au", "Au", "Au", "Au", "Au", "Au", "Au", "Cu", "Cu", "Cu", "Cu", "Au", "Au", "Au", "Au", "Au", "Au", "Au", "Au", "Au", "Au", "Si", "Si", "Si", "Si", "Si", "Si", "Ge", "Ge", "Ge", "Ge", "Ge", "Ge", "Si", "Si", "Si", "Si", "Si", "Si", "Ge", "Ge", "Ge", "Ge", "Ge", "Ge", "Si", "Si", "Si", "Si", "Si", "Si", "Ge", "Ge", "Ge", "Ge", "Ge", "Ge", "Si", "Si", "Si", "Si", "Si", "Si", "Ge", "Ge", "Ge", "Ge", "Ge", "Ge", "Si", "Si", "Si", "Si", "Si", "Si", "Ge", "Ge", "Ge", "Ge", "Ge", "Ge", "Si", "Si", "Si", "Si", "Si", "Si", "Ge", "Ge", "Ge", "Ge", "Ge", "Ge", "Si", "Si", "Si", "Si", "Si", "Si", "Ge", "Ge", "Ge", "Ge", "Ge", "Ge", "Si", "Si", "Si", "Si", "Si", "Si", "Ge", "Ge", "Ge", "Ge", "Ge", "Ge", "Si", "Si", "Si", "Si", "Si", "Si", "Ge", "Ge", "Ge", "Ge", "Ge", "Ge", "Au", "Au", "Au", "Au", "Au", "Au", "Au", "Au", "Cu", "Cu", "Au", "Au", "Cu", "Cu", "Au", "Au", "Au", "Au", "Au", "Au", "Au", "Au", "Cu", "Cu", "Cu", "Cu", "Au", "Au", "Au", "Au", "Au", "Au", "Au", "Au", "Au", "Au", "Au", "Au", "Cu", "Cu", "Cu", "Cu", "Au", "Au", "Au", "Au"], "cartesian_positions_angstrom": [[5.878, 8.964, -16.028], [1.958, 8.964, -16.028], [5.88, 2.99, -15.977], [1.958, 0.076, -15.966], [5.877, 0.076, -15.966], [1.956, 2.99, -15.977], [5.88, 5.994, -15.925], [1.957, 5.994, -15.924], [3.919, 7.362, -14.653], [7.839, 7.364, -14.653], [3.918, 1.606, -14.581], [7.838, 1.601, -14.582], [3.919, 4.631, -14.564], [7.839, 4.634, -14.558], [7.839, 10.278, -14.49], [3.918, 10.276, -14.489], [1.959, 8.367, -13.204], [5.879, 8.368, -13.203], [5.879, 0.162, -13.149], [1.959, 0.162, -13.149], [5.878, 3.279, -13.119], [1.96, 3.28, -13.118], [7.84, 7.887, -11.869], [3.919, 7.887, -11.868], [7.839, 3.836, -11.817], [3.919, 3.834, -11.815], [7.84, 0.043, -11.743], [3.919, 0.043, -11.742], [3.919, 5.875, -10.522], [7.84, 5.875, -10.523], [7.84, 9.803, -10.4], [3.919, 9.802, -10.4], [7.84, 1.967, -10.317], [3.919, 1.966, -10.315], [1.959, 5.881, -9.096], [5.88, 5.881, -9.096], [5.88, 9.808, -9.008], [1.959, 9.808, -9.008], [5.88, 1.959, -8.95], [1.959, 1.959, -8.949], [1.96, 7.824, -7.659], [5.88, 7.824, -7.659], [1.96, 3.953, -7.636], [5.88, 3.953, -7.636], [1.96, 11.751, -7.598], [5.88, 11.75, -7.598], [3.92, -0.005, -6.225], [3.92, 3.934, -6.246], [3.92, 7.834, -6.258], [-0.001, -0.005, -6.225], [-0.001, 3.934, -6.246], [-0.001, 7.834, -6.258], [3.921, 1.96, -4.852], [3.921, 5.881, -4.852], [3.921, 9.802, -4.852], [0.0, 1.96, -4.852], [0.0, 5.881, -4.852], [0.0, 9.802, -4.852], [5.881, 9.802, -3.465], [5.881, 1.96, -3.465], [5.881, 5.881, -3.465], [1.96, 9.802, -3.465], [1.96, 1.96, -3.465], [1.96, 5.881, -3.465], [5.881, 0.0, -2.079], [5.881, 3.921, -2.079], [5.881, 7.841, -2.079], [1.96, 0.0, -2.079], [1.96, 3.921, -2.079], [1.96, 7.841, -2.079], [0.0, 7.841, -0.693], [0.0, 0.0, -0.693], [0.0, 3.921, -0.693], [3.921, 7.841, -0.693], [3.921, 0.0, -0.693], [3.921, 3.921, -0.693], [0.0, 9.802, 0.693], [0.0, 1.96, 0.693], [0.0, 5.881, 0.693], [3.921, 9.802, 0.693], [3.921, 1.96, 0.693], [3.921, 5.881, 0.693], [1.96, 5.881, 2.079], [1.96, 9.802, 2.079], [1.96, 1.96, 2.079], [5.881, 5.881, 2.079], [5.881, 9.802, 2.079], [5.881, 1.96, 2.079], [1.96, 7.841, 3.465], [1.96, 0.0, 3.465], [1.96, 3.921, 3.465], [5.881, 7.841, 3.465], [5.881, 0.0, 3.465], [5.881, 3.921, 3.465], [3.921, 3.921, 4.852], [3.921, 7.841, 4.852], [3.921, 0.0, 4.852], [7.841, 3.921, 4.852], [7.841, 7.841, 4.852], [7.841, 0.0, 4.852], [3.921, 5.868, 6.246], [3.921, 9.806, 6.226], [3.921, 1.965, 6.257], [7.842, 5.868, 6.246], [7.842, 9.806, 6.226], [7.842, 1.965, 6.257], [5.881, 9.811, 7.602], [1.961, 9.811, 7.602], [1.961, 5.848, 7.637], [5.881, 5.848, 7.637], [1.961, 1.966, 7.658], [5.881, 1.966, 7.659], [5.882, 7.842, 8.953], [1.962, 7.842, 8.953], [5.882, 11.749, 9.018], [1.962, -0.013, 9.019], [1.962, 3.911, 9.091], [5.882, 3.911, 9.091], [0.001, 7.832, 10.319], [3.922, 7.832, 10.319], [3.922, -0.005, 10.414], [0.001, -0.005, 10.414], [0.002, 3.913, 10.514], [3.921, 3.914, 10.514], [3.922, 9.748, 11.744], [7.842, 9.749, 11.744], [0.002, 5.956, 11.792], [3.922, 5.956, 11.792], [3.922, 1.912, 11.872], [0.001, 1.912, 11.872], [5.883, 6.444, 13.264], [1.962, 6.447, 13.265], [1.961, 9.614, 13.296], [5.882, 9.614, 13.296], [1.961, 1.422, 13.357], [5.882, 1.428, 13.358], [0.001, 11.264, 14.63], [3.922, 11.263, 14.631], [7.842, 8.184, 14.705], [3.921, 8.186, 14.706], [3.922, 5.184, 14.784], [0.002, 5.185, 14.786], [0.003, 2.401, 14.825], [3.92, 2.4, 14.826], [5.882, 3.763, 16.064], [1.962, 3.765, 16.067], [5.881, 6.812, 16.102], [1.962, 6.812, 16.103], [1.96, 9.713, 16.101], [5.882, 9.713, 16.101], [5.882, 0.82, 16.161], [1.961, 0.82, 16.162], [0.0, 5.297, 17.53], [0.001, 11.136, 17.557], [3.922, 5.296, 17.529], [3.922, 11.136, 17.557], [0.001, 8.259, 17.574], [0.001, 2.355, 17.568], [3.922, 8.259, 17.574], [3.922, 2.355, 17.569], [1.961, 3.83, 18.965], [1.961, 6.768, 18.967], [1.961, 9.702, 18.987], [1.961, 0.876, 18.974], [5.882, 3.831, 18.964], [5.881, 6.768, 18.967], [5.882, 9.702, 18.988], [5.883, 0.876, 18.974], [0.0, 2.399, 20.399], [0.001, 8.246, 20.454], [3.922, 2.399, 20.399], [3.922, 8.247, 20.455], [0.001, 5.289, 20.375], [0.001, 11.171, 20.404], [3.922, 5.287, 20.374], [3.922, 11.172, 20.403]]}}, {"contact_face": "(100)", "contact_strains_percent": [-2.2, -2.2], "area_angstrom2": 76.9, "formula": "Au54Cu15Ge40Si45", "electron_barrier_eV": 0.8, "hole_barrier_eV": 0.23, "interface_energy_J_per_m2": 0.58, "k_mesh": [4, 4, 1], "largest_force_eV_per_angstrom": 0.073, "relaxation_settled": true, "thickest_mixed_layer_angstrom": 2.7, "contact_atoms": 69, "contact_atoms_over_3.6_angstrom_from_the_semiconductors": 40, "structure_from_the_learned_potential": {"lattice_angstrom": [[3.921, 7.841, 0.0], [-7.841, 3.921, 0.0], [-2.896, -2.252, 38.677]], "species": ["Cu", "Cu", "Cu", "Cu", "Cu", "Au", "Au", "Au", "Au", "Au", "Si", "Si", "Au", "Au", "Au", "Au", "Au", "Au", "Au", "Au", "Au", "Si", "Si", "Au", "Si", "Ge", "Ge", "Ge", "Ge", "Ge", "Si", "Si", "Si", "Si", "Si", "Ge", "Ge", "Ge", "Ge", "Ge", "Si", "Si", "Si", "Si", "Si", "Ge", "Ge", "Ge", "Ge", "Ge", "Si", "Si", "Si", "Si", "Si", "Ge", "Ge", "Ge", "Ge", "Ge", "Si", "Si", "Si", "Si", "Si", "Ge", "Ge", "Ge", "Ge", "Ge", "Si", "Si", "Si", "Si", "Si", "Ge", "Ge", "Ge", "Ge", "Ge", "Si", "Si", "Si", "Si", "Si", "Ge", "Ge", "Ge", "Ge", "Ge", "Si", "Si", "Si", "Si", "Si", "Ge", "Ge", "Ge", "Ge", "Ge", "Si", "Si", "Si", "Si", "Si", "Au", "Au", "Au", "Au", "Au", "Au", "Au", "Au", "Au", "Au", "Au", "Au", "Au", "Au", "Cu", "Cu", "Cu", "Cu", "Cu", "Au", "Au", "Au", "Au", "Au", "Au", "Au", "Au", "Au", "Au", "Cu", "Au", "Cu", "Au", "Cu", "Au", "Cu", "Au", "Cu", "Au", "Au", "Au", "Au", "Au", "Au", "Au", "Au", "Au", "Au", "Au"], "cartesian_positions_angstrom": [[2.91, 8.131, -16.06], [-2.535, 8.822, -16.071], [-3.348, 3.407, -16.058], [-5.739, 6.568, -15.962], [-0.16, 5.851, -15.812], [2.504, 5.438, -15.925], [0.155, 8.517, -15.93], [-0.669, 3.241, -15.924], [-6.102, 3.772, -15.866], [-2.829, 6.03, -15.85], [-4.106, 7.681, -14.486], [-2.137, 1.787, -14.41], [0.299, 1.464, -14.005], [-3.384, 10.014, -13.852], [-4.508, 2.512, -13.796], [-1.542, 7.374, -13.746], [1.249, 4.279, -13.728], [-4.769, 5.379, -13.683], [1.668, 7.211, -13.669], [-1.885, 4.215, -13.412], [-3.965, 7.878, -11.996], [0.019, 7.734, -11.957], [-3.73, 3.998, -11.854], [-3.917, 11.707, -11.809], [-0.107, 3.999, -11.789], [0.028, 9.76, -10.55], [-0.013, 1.984, -10.449], [-3.942, 5.962, -10.417], [-0.01, 5.922, -10.367], [-3.921, 9.739, -10.357], [-1.907, 9.792, -9.071], [-1.971, 1.961, -9.066], [-5.905, 5.895, -9.045], [-1.982, 5.906, -9.013], [1.953, 5.878, -8.99], [-5.872, 3.917, -7.664], [-1.979, 3.92, -7.646], [1.964, 7.859, -7.635], [-1.942, 7.859, -7.625], [-5.889, 7.832, -7.617], [0.012, 7.843, -6.236], [-3.931, 3.923, -6.246], [-3.917, 7.847, -6.243], [0.01, -0.0, -6.253], [-0.015, 3.918, -6.244], [-3.921, 1.96, -4.852], [-3.921, 5.881, -4.852], [-3.921, 9.802, -4.852], [0.0, 1.96, -4.852], [0.0, 5.881, -4.852], [1.96, 5.881, -3.465], [-1.96, 1.96, -3.465], [-1.96, 5.881, -3.465], [-1.96, 9.802, -3.465], [-5.881, 5.881, -3.465], [1.96, 7.841, -2.079], [-1.96, 3.921, -2.079], [-1.96, 7.841, -2.079], [-5.881, 3.921, -2.079], [1.96, 3.921, -2.079], [-3.921, 7.841, -0.693], [0.0, 0.0, -0.693], [0.0, 3.921, -0.693], [0.0, 7.841, -0.693], [-3.921, 3.921, -0.693], [-3.921, 9.802, 0.693], [0.0, 1.96, 0.693], [0.0, 5.881, 0.693], [-3.921, 1.96, 0.693], [-3.921, 5.881, 0.693], [-1.96, 5.881, 2.079], [-1.96, 9.802, 2.079], [-5.881, 5.881, 2.079], [1.96, 5.881, 2.079], [-1.96, 1.96, 2.079], [-1.96, 7.841, 3.465], [-5.881, 3.921, 3.465], [1.96, 3.921, 3.465], [1.96, 7.841, 3.465], [-1.96, 3.921, 3.465], [0.0, 3.921, 4.852], [0.0, 7.841, 4.852], [-3.921, 3.921, 4.852], [-3.921, 7.841, 4.852], [0.0, 0.0, 4.852], [-0.0, 5.88, 6.24], [-3.939, 1.956, 6.239], [-3.907, 5.879, 6.249], [-3.934, 9.801, 6.25], [0.018, 1.961, 6.239], [-1.961, 1.955, 7.598], [-5.865, 5.888, 7.65], [-1.977, 9.789, 7.65], [-1.944, 5.89, 7.652], [1.941, 5.866, 7.652], [-1.94, 3.897, 8.988], [1.945, 7.853, 8.994], [-5.877, 3.916, 9.028], [-1.98, 7.837, 9.065], [-5.86, 7.836, 9.064], [-3.947, 11.719, 10.405], [-3.886, 3.959, 10.402], [-0.01, 3.754, 10.458], [0.007, 8.001, 10.461], [-3.922, 7.837, 10.577], [0.014, 5.877, 11.695], [-3.606, 9.864, 11.926], [0.038, 1.786, 11.927], [-3.94, 2.132, 11.925], [-4.199, 5.811, 11.93], [-1.983, 4.096, 12.415], [2.013, 7.652, 12.417], [-1.803, 7.838, 12.466], [1.834, 3.919, 12.46], [-5.875, 3.928, 13.446], [0.303, 8.593, 14.338], [-0.257, 3.168, 14.341], [-5.062, 9.54, 14.37], [-2.735, 6.128, 14.368], [-3.449, 3.46, 14.436], [0.028, 5.88, 14.412], [-0.459, 0.458, 14.448], [-2.371, 9.332, 14.477], [-5.427, 6.366, 14.482], [1.219, 4.322, 16.484], [-1.537, 4.68, 16.473], [-1.173, 7.435, 16.471], [-3.899, 7.838, 16.377], [-3.501, 10.617, 16.484], [1.582, 7.076, 16.479], [-1.94, 1.961, 16.341], [-4.708, 2.348, 16.474], [-4.307, 5.059, 16.475], [-7.018, 5.488, 16.478], [0.023, 5.885, 18.544], [-0.407, 3.141, 18.547], [-2.34, 9.013, 18.528], [-2.739, 6.276, 18.536], [-0.764, 0.397, 18.556], [-5.074, 9.41, 18.563], [-3.115, 3.528, 18.531], [0.468, 8.633, 18.539], [-5.474, 6.676, 18.543], [-5.87, 3.912, 18.56], [1.192, 4.314, 20.637], [-1.56, 4.712, 20.648], [-1.141, 7.452, 20.557], [-3.904, 7.844, 20.622], [-3.514, 10.589, 20.705], [1.598, 7.067, 20.694], [-1.937, 1.97, 20.653], [-4.684, 2.358, 20.583], [-4.293, 5.089, 20.64], [-7.041, 5.479, 20.606]]}, "structure_relaxed_in_r2scan": {"lattice_angstrom": [[3.921, 7.841, 0.0], [-7.841, 3.921, 0.0], [-2.876, -2.263, 38.685]], "species": ["Cu", "Cu", "Cu", "Cu", "Cu", "Au", "Au", "Au", "Au", "Au", "Si", "Si", "Au", "Au", "Au", "Au", "Au", "Au", "Au", "Au", "Au", "Si", "Si", "Au", "Si", "Ge", "Ge", "Ge", "Ge", "Ge", "Si", "Si", "Si", "Si", "Si", "Ge", "Ge", "Ge", "Ge", "Ge", "Si", "Si", "Si", "Si", "Si", "Ge", "Ge", "Ge", "Ge", "Ge", "Si", "Si", "Si", "Si", "Si", "Ge", "Ge", "Ge", "Ge", "Ge", "Si", "Si", "Si", "Si", "Si", "Ge", "Ge", "Ge", "Ge", "Ge", "Si", "Si", "Si", "Si", "Si", "Ge", "Ge", "Ge", "Ge", "Ge", "Si", "Si", "Si", "Si", "Si", "Ge", "Ge", "Ge", "Ge", "Ge", "Si", "Si", "Si", "Si", "Si", "Ge", "Ge", "Ge", "Ge", "Ge", "Si", "Si", "Si", "Si", "Si", "Au", "Au", "Au", "Au", "Au", "Au", "Au", "Au", "Au", "Au", "Au", "Au", "Au", "Au", "Cu", "Cu", "Cu", "Cu", "Cu", "Au", "Au", "Au", "Au", "Au", "Au", "Au", "Au", "Au", "Au", "Cu", "Au", "Cu", "Au", "Cu", "Au", "Cu", "Au", "Cu", "Au", "Au", "Au", "Au", "Au", "Au", "Au", "Au", "Au", "Au", "Au"], "cartesian_positions_angstrom": [[2.865, 8.122, -16.06], [-2.552, 8.814, -16.062], [-3.388, 3.381, -16.1], [-5.759, 6.542, -15.965], [-0.11, 5.859, -15.694], [2.529, 5.441, -15.874], [0.112, 8.534, -15.911], [-0.728, 3.273, -15.879], [-6.147, 3.751, -15.853], [-2.756, 5.94, -15.764], [-4.099, 7.612, -14.512], [-2.17, 1.73, -14.349], [0.268, 1.436, -14.046], [-3.368, 9.968, -13.789], [-4.509, 2.566, -13.813], [-1.574, 7.433, -13.683], [1.311, 4.209, -13.674], [-4.833, 5.382, -13.65], [1.636, 7.159, -13.64], [-1.873, 4.177, -13.333], [-3.954, 7.872, -11.979], [0.016, 7.748, -11.925], [-3.754, 4.012, -11.835], [-3.91, 11.702, -11.794], [-0.079, 3.989, -11.762], [0.028, 9.77, -10.537], [-0.002, 1.985, -10.431], [-3.918, 5.954, -10.384], [0.001, 5.924, -10.364], [-3.917, 9.731, -10.34], [-1.907, 9.796, -9.061], [-1.967, 1.961, -9.06], [-5.896, 5.899, -9.035], [-1.959, 5.913, -8.996], [1.956, 5.883, -8.989], [-5.872, 3.92, -7.66], [-1.977, 3.918, -7.647], [1.968, 7.863, -7.633], [-1.943, 7.864, -7.617], [-5.883, 7.835, -7.616], [0.014, 7.844, -6.235], [-3.926, 3.923, -6.247], [-3.915, 7.848, -6.24], [0.011, -0.0, -6.252], [-0.014, 3.918, -6.247], [-3.921, 1.96, -4.852], [-3.921, 5.881, -4.852], [-3.921, 9.802, -4.852], [0.0, 1.96, -4.852], [0.0, 5.881, -4.852], [1.96, 5.881, -3.465], [-1.96, 1.96, -3.465], [-1.96, 5.881, -3.465], [-1.96, 9.802, -3.465], [-5.881, 5.881, -3.465], [1.96, 7.841, -2.079], [-1.96, 3.921, -2.079], [-1.96, 7.841, -2.079], [-5.881, 3.921, -2.079], [1.96, 3.921, -2.079], [-3.921, 7.841, -0.693], [0.0, 0.0, -0.693], [0.0, 3.921, -0.693], [0.0, 7.841, -0.693], [-3.921, 3.921, -0.693], [-3.921, 9.802, 0.693], [0.0, 1.96, 0.693], [0.0, 5.881, 0.693], [-3.921, 1.96, 0.693], [-3.921, 5.881, 0.693], [-1.96, 5.881, 2.079], [-1.96, 9.802, 2.079], [-5.881, 5.881, 2.079], [1.96, 5.881, 2.079], [-1.96, 1.96, 2.079], [-1.96, 7.841, 3.465], [-5.881, 3.921, 3.465], [1.96, 3.921, 3.465], [1.96, 7.841, 3.465], [-1.96, 3.921, 3.465], [0.0, 3.921, 4.852], [0.0, 7.841, 4.852], [-3.921, 3.921, 4.852], [-3.921, 7.841, 4.852], [0.0, 0.0, 4.852], [0.006, 5.879, 6.228], [-3.935, 1.958, 6.232], [-3.903, 5.879, 6.247], [-3.929, 9.803, 6.247], [0.024, 1.965, 6.237], [-1.958, 1.961, 7.58], [-5.858, 5.888, 7.641], [-1.968, 9.799, 7.635], [-1.932, 5.887, 7.628], [1.945, 5.873, 7.632], [-1.938, 3.902, 8.983], [1.955, 7.859, 8.977], [-5.873, 3.923, 9.03], [-1.961, 7.836, 9.038], [-5.854, 7.85, 9.054], [-3.946, 11.72, 10.373], [-3.878, 3.968, 10.384], [-0.001, 3.773, 10.436], [0.019, 8.003, 10.427], [-3.893, 7.837, 10.517], [-0.005, 5.892, 11.644], [-3.715, 9.847, 11.887], [0.032, 1.8, 11.892], [-3.922, 2.12, 11.89], [-4.152, 5.84, 11.896], [-1.968, 4.087, 12.439], [1.988, 7.679, 12.452], [-1.842, 7.853, 12.461], [1.832, 3.928, 12.468], [-5.859, 3.938, 13.36], [0.219, 8.577, 14.325], [-0.209, 3.174, 14.331], [-5.088, 9.563, 14.377], [-2.718, 6.105, 14.369], [-3.488, 3.44, 14.414], [0.024, 5.874, 14.409], [-0.398, 0.46, 14.431], [-2.408, 9.38, 14.466], [-5.407, 6.342, 14.476], [1.222, 4.322, 16.505], [-1.532, 4.668, 16.471], [-1.184, 7.429, 16.491], [-3.9, 7.839, 16.363], [-3.522, 10.626, 16.505], [1.563, 7.077, 16.48], [-1.951, 1.953, 16.24], [-4.718, 2.338, 16.491], [-4.295, 5.05, 16.484], [-7.02, 5.503, 16.501], [0.018, 5.876, 18.556], [-0.454, 3.124, 18.568], [-2.343, 9.0, 18.532], [-2.746, 6.257, 18.555], [-0.762, 0.398, 18.573], [-5.079, 9.428, 18.582], [-3.12, 3.527, 18.555], [0.505, 8.651, 18.548], [-5.486, 6.667, 18.544], [-5.874, 3.918, 18.572], [1.184, 4.308, 20.639], [-1.568, 4.697, 20.708], [-1.146, 7.438, 20.55], [-3.924, 7.834, 20.627], [-3.514, 10.585, 20.731], [1.587, 7.073, 20.744], [-1.947, 1.968, 20.716], [-4.694, 2.348, 20.592], [-4.303, 5.077, 20.67], [-7.046, 5.474, 20.632]]}}], "notes_on_the_results": {"notes": ["in 1 of its 3 cells the two crystals have mixed, so the interface isn't abrupt: the barrier there is that of the mixed layer found, and not of the contact's own crystal and face, and the interface energy includes the heat of that reaction, as far as this thin cell and short search let it go"]}, "run_times": ["structure search with the learned potential PET-MAD, 3 runs (124 to 176 atoms): 446 to 572 s each on 16 vCPUs (Intel Xeon).", "r²SCAN relaxation in our DFT code, 3 runs (124 to 176 atoms): 189 to 434 s each on 16 vCPUs (AMD EPYC, Intel Xeon).", "r²SCAN single point in our DFT code (124 atoms): 557 s on 16 vCPUs (AMD EPYC).", "r²SCAN single point in our DFT code, 2 runs (154 to 176 atoms): 278 to 461 s each on 16 vCPUs (AMD EPYC)."]}